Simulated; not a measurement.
{"formula": "Al2O3", "space_group": "R-3c", "property": "a dopant's or impurity's charge states, levels and formation energy", "of": {"defect": "Ta on Al's site"}, "series": ["Guests on Al's site in Al2O3 (R-3c)", "Ta on Al's site in different crystals"], "results": {"r²SCAN": {"method": {"name": "r²SCAN supercell at one k-point, searched from several starting structures in PBEsol, with more supplied afterwards, corrected for its size, and set against HSE06's band edges, with the energies of the states that are stable or nearly so from a larger supercell of 190 atoms", "program": "VASP 6.6.1 for the supercells and the alignment of the band edges, and our DFT code for the host's permittivities, gap in HSE06 and competing phases, with our own scripts for the search, the relaxations and the size correction", "known_error": "As it's run here, against 33 measured levels of 4d and 5d metals on a site (21 in Si or Ge), this method was 0.18 eV off on average, or 14% of the gap (35% at worst), and mostly too high, where guessing mid-gap is 26% off. Any that it didn't find in the gap (5) count as at its edge. That passed our mark. The tests of the method as it's run here weren't blind: the calculation, and our rules for which values count, were refined after results on those cases had been seen, though nothing was fitted to them. Formation energies were checked only for 8 interstitial 3d metals in Si, and were 0.43 eV (16%) from measured ones on average, and mostly too low.", "formation_energies": "They are VASP's, all lowered by 0.23 eV, which is our DFT code's difference from it on single points at a charge of +2, each with its own elements. That is because VASP's PAW files here are lighter. At a charge of 0 the shifted energy still lies about 0.10 eV below our DFT code's."}, "values": {"host_band_gap_in_HSE06_eV": 8.11, "stable_charges": [2, 1, 0, -1, -2, -4], "transition_levels": [{"charges": "+2/+1", "above_valence_band_eV": 4.52, "below_conduction_band_eV": 3.59}, {"charges": "+1/0", "above_valence_band_eV": 5.6, "below_conduction_band_eV": 2.51}, {"charges": "0/-1", "above_valence_band_eV": 6.85, "below_conduction_band_eV": 1.26}, {"charges": "-1/-2", "above_valence_band_eV": 7.86, "below_conduction_band_eV": 0.25}, {"charges": "-2/-4", "above_valence_band_eV": 8.06, "below_conduction_band_eV": 0.05}], "formation_energy_with_fermi_level_at_valence_band_top_eV": {"+2": -6.23, "+1": -1.71, "0": 3.89, "-1": 10.74, "-2": 18.6, "-3": 27.11, "-4": 34.73}, "formation_energy_with_fermi_level_in_mid_gap_eV": 1.88, "growth_for_these_energies": {"favours_the_defect": "most", "chemical_potentials_from_elements_at_0_K_eV": {"Ta": -0.03, "Al": -1.7}, "in_equilibrium_with": ["solid Al₂Ta₆O₁₁ from our own calculations", "solid AlTaO₄ from the Materials Project"]}, "unpaired_electrons": {"+2": 0, "+1": 1, "0": 2, "-1": 3, "-2": 2, "-4": 0}, "capture_of_a_carrier": {"charge_before": 1, "captures": "hole", "zero_phonon_line_eV": 4.52, "relaxation_energy_eV": 1.1, "mean_phonon_energy_meV": 92, "huang_rhys_factor": 11.9, "classical_barrier_to_nonradiative_capture_eV": 2.67, "emission_peak_if_radiative_eV": 3.42, "emission_width_at_300_K_eV": 0.77}}, "bader_charges": {"method": "Bader's partition of r²SCAN's density in our DFT code, on VASP's structures and spins, in units of e. They are usually much smaller than formal charges.", "by_the_cell's_charge": {"+2": {"guest": 3.05, "atom_that_it_replaces": 2.6, "nearest_neighbours": [{"element": "O", "count": 6, "mean_charge": -1.54, "in_the_perfect_crystal": -1.73}]}, "+1": {"guest": 2.59, "atom_that_it_replaces": 2.6, "nearest_neighbours": [{"element": "O", "count": 6, "mean_charge": -1.6, "in_the_perfect_crystal": -1.73}]}, "0": {"guest": 2.07, "atom_that_it_replaces": 2.6, "nearest_neighbours": [{"element": "O", "count": 6, "mean_charge": -1.65, "in_the_perfect_crystal": -1.73}]}, "−1": {"guest": 1.5, "atom_that_it_replaces": 2.6, "nearest_neighbours": [{"element": "O", "count": 6, "mean_charge": -1.69, "in_the_perfect_crystal": -1.73}]}, "−2": {"guest": 0.9, "atom_that_it_replaces": 2.6, "nearest_neighbours": [{"element": "Al", "count": 1, "mean_charge": 2.36, "in_the_perfect_crystal": 2.6}, {"element": "O", "count": 6, "mean_charge": -1.68, "in_the_perfect_crystal": -1.73}]}, "−4": {"guest": -0.33, "atom_that_it_replaces": 2.6, "nearest_neighbours": [{"element": "O", "count": 5, "mean_charge": -1.66, "in_the_perfect_crystal": -1.73}]}}}, "second_code": {"method": "Our DFT code repeated the stable states in r²SCAN as single points on VASP's structures and spins, with its own PAW files and its own energies of the elements. It then searched each for a lower electronic state, with the spin free and the atoms held. The structures, the band edges, any change in a larger supercell and any hydrogen-like estimate are taken from the first calculation, so those aren't checked.", "levels_above_valence_band": {"(+2/+1)": {"VASP_eV": 4.52, "dft_eV": 4.59, "difference_as_percent_of_the_gap": 0.8}, "(+1/0)": {"VASP_eV": 5.6, "dft_eV": 5.64, "difference_as_percent_of_the_gap": 0.4}, "(0/−1)": {"VASP_eV": 6.85, "dft_eV": 6.85, "difference_as_percent_of_the_gap": 0.0}, "(−1/−2)": {"VASP_eV": 7.86, "dft_eV": 7.82, "difference_as_percent_of_the_gap": -0.5}, "(−2/−4)": {"VASP_eV": 8.06, "dft_eV": 8.03, "difference_as_percent_of_the_gap": -0.4}}, "formation_energy_from_the_elements_in_mid_gap": {"VASP_eV": 3.78, "dft_eV": 3.55, "difference_as_percent": -6.1}, "search_by_charge": {"+2": "It found no state more than 0.05 eV lower.", "+1": "It found no state more than 0.05 eV lower.", "0": "It found no state more than 0.05 eV lower.", "−1": "It found no state more than 0.05 eV lower.", "−2": "It found no state more than 0.05 eV lower.", "−4": "It found no state more than 0.05 eV lower."}}, "g0w0": {"method": "Our DFT code ran G₀W₀ from r²SCAN, without spin–orbit coupling, on the host's own cell, with a k-mesh of 3×3×3, and on the defect's closed shells, with the supercell's 80 sites and one k-point. A closed shell's quasiparticle gives the level with the atoms held, and our own code corrects that for the cell's size, taking its charge as a point. VASP's energy of the relaxation that follows is added where an electron leaves, and subtracted where one arrives. A level that takes several electrons at once is the mean of its steps. These levels weren't converged in the cell's size or checked against measurements, and a d or f level can depend strongly on the functional from which G₀W₀ starts.", "host's_gap_eV": 9.68, "levels": {"(+2/+1)": {"r²SCAN's_level_as_percent_of_HSE06's_gap": 56, "G₀W₀'s_level_above_its_valence_band_eV": 5.08, "as_percent_of_its_gap": 52, "steps": [{"from_charge": 2, "to_charge": 1, "G₀W₀'s_level_with_the_atoms_held_eV": 6.29, "r²SCAN's_relaxation_energy_eV": 1.23, "change_in_a_larger_supercell_eV": 0.01}]}}}}, "HSE06": {"method": {"name": "HSE06 supercell at one k-point, with the atoms relaxed from where r²SCAN left them after a search in PBEsol, and from the structures that were supplied afterwards, and corrected for its size, with r²SCAN's changes of energy in a larger supercell of 190 atoms", "program": "Our DFT code, after the semilocal runs in VASP 6.6.1, with our own scripts for the search, the relaxations and the size correction", "known_error": "As it's run here, against 33 measured levels of 4d and 5d metals on a site (21 in Si or Ge), this method was 0.12 eV off on average, or 10% of the gap (32% at worst), and mostly too high, where guessing mid-gap is 26% off. Any that it didn't find in the gap (6) count as at its edge. That passed our mark. The tests of the method as it's run here weren't blind: the calculation, and our rules for which values count, were refined after results on those cases had been seen, though nothing was fitted to them."}, "values": {"host_band_gap_eV": 8.12, "stable_charges": [2, 1, 0, -1, -2, -4], "transition_levels": [{"charges": "+2/+1", "above_valence_band_eV": 4.42, "below_conduction_band_eV": 3.7}, {"charges": "+1/0", "above_valence_band_eV": 5.5, "below_conduction_band_eV": 2.62}, {"charges": "0/-1", "above_valence_band_eV": 6.75, "below_conduction_band_eV": 1.37}, {"charges": "-1/-2", "above_valence_band_eV": 7.72, "below_conduction_band_eV": 0.4}, {"charges": "-2/-4", "above_valence_band_eV": 7.9, "below_conduction_band_eV": 0.22}], "capture_of_a_carrier": {"charge_before": 1, "captures": "hole", "zero_phonon_line_eV": 4.42, "relaxation_energy_eV": 1.16, "mean_phonon_energy_meV": 93, "huang_rhys_factor": 12.4, "classical_barrier_to_nonradiative_capture_eV": 2.31, "emission_peak_if_radiative_eV": 3.26, "emission_width_at_300_K_eV": 0.79}}}, "DD-RSH-CAM": {"method": {"name": "DD-RSH-CAM supercell at one k-point, with the atoms relaxed from where r²SCAN left them after a search in PBEsol, and from the structures that were supplied afterwards, and corrected for its size, with r²SCAN's changes of energy in a larger supercell of 190 atoms", "program": "Our DFT code, after the semilocal runs in VASP 6.6.1, with our own scripts for the search, the relaxations and the size correction", "known_error": "As it's run here, against 31 measured levels of 4d and 5d metals on a site (21 in Si or Ge), this method was 0.17 eV off on average, or 13% of the gap (32% at worst), and mostly too high, where guessing mid-gap is 25% off. Any that it didn't find in the gap (6) count as at its edge. That passed our mark. It gave no value for 2 more. The tests of the method as it's run here weren't blind: the calculation, and our rules for which values count, were refined after results on those cases had been seen, though nothing was fitted to them."}, "values": {"host_band_gap_eV": 9.99, "stable_charges": [2, 1, 0, -1, -2, -4], "transition_levels": [{"charges": "+2/+1", "above_valence_band_eV": 5.57, "below_conduction_band_eV": 4.42}, {"charges": "+1/0", "above_valence_band_eV": 6.69, "below_conduction_band_eV": 3.3}, {"charges": "0/-1", "above_valence_band_eV": 8.01, "below_conduction_band_eV": 1.98}, {"charges": "-1/-2", "above_valence_band_eV": 9.15, "below_conduction_band_eV": 0.84}, {"charges": "-2/-4", "above_valence_band_eV": 9.37, "below_conduction_band_eV": 0.62}], "capture_of_a_carrier": {"charge_before": 1, "captures": "hole", "zero_phonon_line_eV": 5.57, "relaxation_energy_eV": 1.22, "mean_phonon_energy_meV": 94, "huang_rhys_factor": 13.0, "classical_barrier_to_nonradiative_capture_eV": 3.86, "emission_peak_if_radiative_eV": 4.35, "emission_width_at_300_K_eV": 0.82}}}}, "agreement": "The functionals r²SCAN, HSE06 and DD-RSH-CAM agree that this defect can turn positive (a donor level) or negative (an acceptor level), and that it is stable at a charge of +2, +1, 0, −1, −2 and −4. A level counts here however deep it is, and needn't dope the crystal. Of the levels that can be compared, (−1/−2) differs most: r²SCAN, HSE06 and DD-RSH-CAM put it 97%, 95% and 92% of the way up their gaps, and differ by 5% of the gap. These results aren't independent: they share the structures that were supplied, the hybrids otherwise start from r²SCAN's structures and spins, or from each other's, and try no other charge, and r²SCAN takes HSE06's band edges.", "formation_energy_from_the_elements_in_mid_gap": {"about": "The guest comes from its element at 0 K, and any atom that it replaces returns to its own, so no compound limits their chemical potentials. The Fermi level is in the middle of HSE06's gap, and each method has its own lowest charge there. The elements have r²SCAN's structures and magnetic orders in each method, but for weak moments and moves worth under 0.05 eV, and any change that r²SCAN found in a larger supercell is added in each. Unless it's noted otherwise, the r²SCAN and rev-vdW-DF2 values are VASP's, shifted by our DFT code's difference from it on single points in r²SCAN. The HSE06 value comes from the same code and supercells as its levels, with no dispersion forces. The rev-vdW-DF2 value comes from single points in VASP on r²SCAN's structures and spins, at each charge within 0.5 eV of the lowest in r²SCAN. HSE06's and rev-vdW-DF2's formation energies haven't been checked against measurements. HSE06's value rests on elemental Ta, and a hybrid is poorly suited to a metal with partly filled d bands. The shift of VASP's values is 0.23 eV downwards.", "r²SCAN": {"program": "VASP, shifted towards our DFT code", "charge": 2, "energy_eV": 3.55}, "HSE06": {"program": "our DFT code", "charge": 2, "energy_eV": 3.6, "by_charge_with_fermi_level_at_valence_band_top_eV": {"+2": -4.52, "+1": -0.1, "0": 5.4, "−1": 12.15, "−2": 19.88, "−4": 35.67}}, "rev-vdW-DF2": {"program": "VASP, shifted towards our DFT code", "charge": 2, "energy_eV": 3.71}, "agreement": {"on_the_sign": "they agree", "spread_eV": 0.16, "spread_as_percent_of_the_mean_size": 4}}, "explaining_quantities": {"about": "These are for the first supercell, and the charges that came out stable, except those whose energy is only an estimate. Each functional relaxes from the last one's structure, and stops once it's predicted to gain under 8 meV more (16 in r²SCAN, after its first step), so distances may be a few hundredths of an Å off its own minimum, or still the last one's. One k-point can split bonds that should be equal, by as much as 6% for a soft centre in a narrow gap, and so a splitting of that size doesn't show a real distortion. A guest's move off its site may be false too. Orbitals are Kohn–Sham ones at the supercell's one k-point, which misses the band edges, and count from that functional's own valence-band top with no correction for the cell's charge, so they aren't transition levels. The nearest atoms needn't all be bonded.", "host_band_edges_on_r²SCAN's_structure_with_the_mean_potentials_aligned": {"r²SCAN": {"valence_band_top_eV": 0.0, "conduction_band_bottom_eV": 7.15}, "HSE06": {"valence_band_top_eV": -0.88, "conduction_band_bottom_eV": 7.23}}, "host_static_permittivity_in_r²SCAN_principal_values": [9.4, 9.4, 11.4], "r²SCAN": {"moments_and_shares": "within VASP's atomic spheres", "nearest_atoms_of_the_replaced_atom_Å": {"O": [1.86, 1.86, 1.86, 1.97, 1.97, 1.97]}, "by_charge": {"+2": {"no_atom_moved_in_this_functional": true, "nearest_atoms_Å": {"O": [1.9, 1.9, 1.91, 2.04, 2.04, 2.04]}, "guest_off_its_site_Å": 0.04, "largest_move_of_a_host_atom_Å": 0.12, "the_cell's_moment_μB": 0, "highest_filled_orbital": {"eV": -0.23, "percent_on_the_guest": 0}, "lowest_empty_orbital": {"eV": 4.38, "percent_on_the_guest": 80}}, "+1": {"no_atom_moved_in_this_functional": true, "nearest_atoms_Å": {"O": [1.91, 1.99, 2.01, 2.06, 2.07, 2.09]}, "guest_off_its_site_Å": 0.07, "largest_move_of_a_host_atom_Å": 0.17, "the_cell's_moment_μB": 1, "moment_on_the_guest_μB": 0.73, "highest_filled_orbital": {"eV": 4.21, "percent_on_the_guest": 81}, "lowest_empty_orbital": {"eV": 5.06, "percent_on_the_guest": 82}}, "0": {"nearest_atoms_Å": {"O": [2.03, 2.03, 2.08, 2.12, 2.14, 2.15]}, "guest_off_its_site_Å": 0.08, "largest_move_of_a_host_atom_Å": 0.24, "the_cell's_moment_μB": 2, "moment_on_the_guest_μB": 1.42, "highest_filled_orbital": {"eV": 4.97, "percent_on_the_guest": 83}, "lowest_empty_orbital": {"eV": 5.83, "percent_on_the_guest": 84}}, "-1": {"nearest_atoms_Å": {"O": [2.11, 2.11, 2.11, 2.18, 2.18, 2.18]}, "guest_off_its_site_Å": 0.04, "largest_move_of_a_host_atom_Å": 0.28, "the_cell's_moment_μB": 3, "moment_on_the_guest_μB": 1.99, "highest_filled_orbital": {"eV": 5.77, "percent_on_the_guest": 83}, "lowest_empty_orbital": {"eV": 8.09, "percent_on_the_guest": 3}}, "-2": {"nearest_atoms_Å": {"O": [2.1, 2.1, 2.1, 2.21, 2.22, 2.22], "Al": [2.56]}, "guest_off_its_site_Å": 0.19, "largest_move_of_a_host_atom_Å": 1.1, "the_cell's_moment_μB": 2, "moment_on_the_guest_μB": 1.33, "highest_filled_orbital": {"eV": 5.46, "percent_on_the_guest": 82}, "lowest_empty_orbital": {"eV": 7.61, "percent_on_the_guest": 80}}, "-4": {"nearest_atoms_Å": {"O": [2.02, 2.13, 2.14, 2.15, 2.33], "Al": [2.52, 2.53]}, "guest_off_its_site_Å": 0.4, "largest_move_of_a_host_atom_Å": 1.79, "the_cell's_moment_μB": 0, "highest_filled_orbital": {"eV": 4.85, "percent_on_the_guest": 63}, "lowest_empty_orbital": {"eV": 6.45, "percent_on_the_guest": 80}}}}, "HSE06": {"moments_and_shares": "Hirshfeld's and Voronoi's, in our DFT code", "nearest_atoms_of_the_replaced_atom_Å": {"O": [1.86, 1.86, 1.86, 1.97, 1.97, 1.97]}, "by_charge": {"+2": {"nearest_atoms_Å": {"O": [1.9, 1.9, 1.9, 2.03, 2.03, 2.03]}, "guest_off_its_site_Å": 0.04, "largest_move_of_a_host_atom_Å": 0.13, "the_cell's_moment_μB": 0, "highest_filled_orbital": {"eV": -0.24, "percent_on_the_guest": 0}, "lowest_empty_orbital": {"eV": 5.74, "percent_on_the_guest": 59}}, "+1": {"nearest_atoms_Å": {"O": [1.91, 1.99, 2.01, 2.06, 2.06, 2.09]}, "guest_off_its_site_Å": 0.07, "largest_move_of_a_host_atom_Å": 0.16, "the_cell's_moment_μB": 1, "moment_on_the_guest_μB": 0.72, "highest_filled_orbital": {"eV": 4.36, "percent_on_the_guest": 62}, "lowest_empty_orbital": {"eV": 6.4, "percent_on_the_guest": 60}}, "0": {"nearest_atoms_Å": {"O": [2.01, 2.02, 2.07, 2.1, 2.12, 2.13]}, "guest_off_its_site_Å": 0.06, "largest_move_of_a_host_atom_Å": 0.23, "the_cell's_moment_μB": 2, "moment_on_the_guest_μB": 1.42, "highest_filled_orbital": {"eV": 5.22, "percent_on_the_guest": 63}, "lowest_empty_orbital": {"eV": 7.19, "percent_on_the_guest": 60}}, "-1": {"nearest_atoms_Å": {"O": [2.1, 2.1, 2.1, 2.16, 2.16, 2.16]}, "guest_off_its_site_Å": 0.02, "largest_move_of_a_host_atom_Å": 0.26, "the_cell's_moment_μB": 3, "moment_on_the_guest_μB": 2.06, "highest_filled_orbital": {"eV": 6.12, "percent_on_the_guest": 61}, "lowest_empty_orbital": {"eV": 9.09, "percent_on_the_guest": 2}}, "-2": {"nearest_atoms_Å": {"O": [2.09, 2.09, 2.09, 2.19, 2.19, 2.19], "Al": [2.54]}, "guest_off_its_site_Å": 0.18, "largest_move_of_a_host_atom_Å": 1.13, "the_cell's_moment_μB": 2, "moment_on_the_guest_μB": 1.38, "highest_filled_orbital": {"eV": 5.79, "percent_on_the_guest": 61}, "lowest_empty_orbital": {"eV": 8.84, "percent_on_the_guest": 40}}, "-4": {"nearest_atoms_Å": {"O": [2.02, 2.12, 2.12, 2.15, 2.31], "Al": [2.53]}, "guest_off_its_site_Å": 0.39, "largest_move_of_a_host_atom_Å": 1.79, "the_cell's_moment_μB": 0, "highest_filled_orbital": {"eV": 5.15, "percent_on_the_guest": 42}, "lowest_empty_orbital": {"eV": 7.73, "percent_on_the_guest": 55}}}}, "DD-RSH-CAM": {"moments_and_shares": "Hirshfeld's and Voronoi's, in our DFT code", "nearest_atoms_of_the_replaced_atom_Å": {"O": [1.86, 1.86, 1.86, 1.97, 1.97, 1.97]}, "by_charge": {"+2": {"nearest_atoms_Å": {"O": [1.9, 1.9, 1.9, 2.02, 2.02, 2.02]}, "guest_off_its_site_Å": 0.03, "largest_move_of_a_host_atom_Å": 0.14, "the_cell's_moment_μB": 0, "highest_filled_orbital": {"eV": -0.26, "percent_on_the_guest": 0}, "lowest_empty_orbital": {"eV": 7.87, "percent_on_the_guest": 59}}, "+1": {"nearest_atoms_Å": {"O": [1.9, 1.99, 2.01, 2.05, 2.06, 2.08]}, "guest_off_its_site_Å": 0.07, "largest_move_of_a_host_atom_Å": 0.16, "the_cell's_moment_μB": 1, "moment_on_the_guest_μB": 0.73, "highest_filled_orbital": {"eV": 4.54, "percent_on_the_guest": 63}, "lowest_empty_orbital": {"eV": 8.58, "percent_on_the_guest": 60}}, "0": {"nearest_atoms_Å": {"O": [2.03, 2.03, 2.07, 2.1, 2.12, 2.13]}, "guest_off_its_site_Å": 0.06, "largest_move_of_a_host_atom_Å": 0.23, "the_cell's_moment_μB": 2, "moment_on_the_guest_μB": 1.45, "highest_filled_orbital": {"eV": 5.44, "percent_on_the_guest": 64}, "lowest_empty_orbital": {"eV": 9.36, "percent_on_the_guest": 60}}, "-1": {"nearest_atoms_Å": {"O": [2.11, 2.11, 2.11, 2.15, 2.16, 2.16]}, "guest_off_its_site_Å": 0.03, "largest_move_of_a_host_atom_Å": 0.27, "the_cell's_moment_μB": 3, "moment_on_the_guest_μB": 2.1, "highest_filled_orbital": {"eV": 6.48, "percent_on_the_guest": 62}, "lowest_empty_orbital": {"eV": 11.04, "percent_on_the_guest": 2}}, "-2": {"nearest_atoms_Å": {"O": [2.11, 2.11, 2.11, 2.2, 2.2, 2.2], "Al": [2.52]}, "guest_off_its_site_Å": 0.17, "largest_move_of_a_host_atom_Å": 1.16, "the_cell's_moment_μB": 2, "moment_on_the_guest_μB": 1.43, "highest_filled_orbital": {"eV": 6.08, "percent_on_the_guest": 63}, "lowest_empty_orbital": {"eV": 10.79, "percent_on_the_guest": 8}}, "-4": {"nearest_atoms_Å": {"O": [2.03, 2.11, 2.12, 2.17, 2.33], "Al": [2.54]}, "guest_off_its_site_Å": 0.39, "largest_move_of_a_host_atom_Å": 1.8, "the_cell's_moment_μB": 0, "highest_filled_orbital": {"eV": 5.65, "percent_on_the_guest": 43}, "lowest_empty_orbital": {"eV": 9.86, "percent_on_the_guest": 54}}}}}, "structure": {"host": {"relaxed_in": "r²SCAN", "relaxed_by": "our DFT code", "cell": {"a": 4.759, "c": 12.996}, "sites": [["Al", "12c", 0, 0, 0.1481], ["O", "18e", 0.3064, 0, 0.25]], "starting_structure": "a measured one from the Crystallography Open Database"}, "defect_in_r²SCAN": {"supercell_vectors_Å": [[-4.759, -8.244, 0.0], [-9.519, 0.0, 0.0], [-4.759, -2.748, -8.664]], "the_16_nearest_atoms_from_the_guest_by_charge_Å": {"+2": [["O", 0.93, 1.45, -0.82], ["O", 0.79, -1.53, -0.81], ["O", -1.72, 0.08, -0.82], ["O", -0.71, -1.31, 1.39], ["O", 1.49, 0.04, 1.39], ["O", -0.78, 1.27, 1.4], ["Al", 0.0, 0.0, 2.81], ["Al", 2.48, 1.43, 0.55], ["Al", 0.0, -2.86, 0.55], ["Al", -2.48, 1.44, 0.55], ["O", -1.43, -2.74, -0.79], ["O", 3.09, 0.13, -0.79], ["O", -1.66, 2.61, -0.79], ["Al", 2.45, -1.38, -1.69], ["Al", -0.03, 2.81, -1.69], ["Al", -2.42, -1.44, -1.69]], "+1": [["O", -1.72, 0.12, -0.83], ["O", 0.86, -1.6, -0.82], ["O", 1.04, 1.51, -0.83], ["O", 1.52, 0.06, 1.4], ["O", -0.67, -1.33, 1.44], ["O", -0.75, 1.33, 1.44], ["Al", 0.03, 0.03, 2.78], ["Al", 0.05, -2.81, 0.54], ["Al", -2.42, 1.45, 0.57], ["Al", 2.48, 1.44, 0.53], ["O", -1.4, -2.72, -0.79], ["O", -1.61, 2.64, -0.78], ["Al", -2.38, -1.41, -1.68], ["O", 3.15, 0.14, -0.79], ["Al", 0.03, 2.82, -1.66], ["Al", 2.47, -1.36, -1.67]], "0": [["O", 0.84, -1.65, -0.82], ["O", -1.86, 0.14, -0.81], ["O", 1.05, 1.58, -0.83], ["O", 1.52, 0.06, 1.48], ["O", -0.8, 1.32, 1.48], ["O", -0.75, -1.35, 1.51], ["Al", -0.02, 0.01, 2.78], ["Al", 0.0, -2.78, 0.57], ["Al", 2.41, 1.43, 0.55], ["Al", -2.44, 1.42, 0.57], ["O", -1.45, -2.72, -0.76], ["O", 3.1, 0.14, -0.76], ["O", -1.66, 2.65, -0.76], ["Al", -2.42, -1.39, -1.62], ["Al", 2.43, -1.37, -1.64], ["Al", -0.01, 2.81, -1.62]], "-1": [["O", 1.07, 1.6, -0.86], ["O", 0.84, -1.73, -0.86], ["O", -1.93, 0.14, -0.86], ["O", 1.59, 0.04, 1.48], ["O", -0.84, 1.36, 1.48], ["O", -0.76, -1.4, 1.49], ["Al", 0.0, 0.0, 2.68], ["Al", 2.4, 1.39, 0.52], ["Al", 0.0, -2.77, 0.52], ["Al", -2.41, 1.38, 0.52], ["O", 3.11, 0.12, -0.8], ["O", -1.46, -2.76, -0.8], ["O", -1.66, 2.64, -0.8], ["Al", 2.41, -1.38, -1.65], ["Al", -0.01, 2.78, -1.65], ["Al", -2.4, -1.39, -1.65]], "-2": [["O", 1.11, 1.66, -0.63], ["O", -2.0, 0.12, -0.63], ["O", 0.88, -1.79, -0.63], ["O", -0.8, 1.33, 1.58], ["O", 1.55, 0.03, 1.58], ["O", -0.75, -1.36, 1.58], ["Al", 0.0, 0.0, -2.56], ["Al", 0.0, 0.0, 2.8], ["Al", -2.44, 1.39, 0.71], ["Al", 2.42, 1.42, 0.72], ["Al", 0.02, -2.81, 0.71], ["Al", -0.01, 2.8, -1.49], ["Al", 2.43, -1.39, -1.49], ["Al", -2.42, -1.41, -1.49], ["O", -1.66, 2.64, -0.64], ["O", 3.12, 0.12, -0.64]], "-4": [["O", 0.95, -1.18, -1.34], ["O", 1.79, 0.33, 1.12], ["O", -0.67, 1.77, 0.99], ["O", -1.7, 0.47, -1.23], ["O", 1.16, 1.71, -1.08], ["Al", 0.09, -2.39, 0.8], ["Al", 0.1, 0.2, 2.52], ["Al", -1.9, -0.96, 1.4], ["Al", -2.29, 1.69, 0.1], ["Al", 2.51, 1.69, 0.21], ["O", -1.47, -2.53, -1.28], ["Al", -2.28, -1.07, -1.98], ["O", -0.87, -2.2, 2.37], ["Al", 0.12, -2.49, -2.3], ["Al", 2.54, -1.08, 1.96], ["O", -3.22, 0.31, 1.07]]}}}, "notes": {"on all the methods": ["Charges from +2 to −4 were calculated, in a supercell of 80 atoms whose images lie 9.5 Å apart. There, at one mean-value k-point, away from Γ, VASP relaxed 82 defect structures with PBEsol, and then, with r²SCAN, the best at each charge that the defect held. A relaxation stops, often at its first step in the second functional, once it is predicted to gain under 4 meV more in the first or 8 meV in the second (16 after its first step), and that gain is counted. One that runs out of steps may have up to 50 meV left. The size correction (after Kumagai and Oba) uses a static permittivity of 9.4 to 11.4 by axis. Of the structures in PBEsol, 40 began from random distortions, at charges of +2, +1, 0, −1, −2 and −3. Where PBEsol left other forms near the best there, the lowest few were relaxed in r²SCAN too. Last, five in PBEsol began from the best structure of a nearby charge. That stage found no clearly lower state that is counted. After all that, one more structure was supplied, since other runs of ours suggested a lower state or a further stable charge. At −4 there was one from a separate search of ours for the same defect, in r²SCAN and HSE06, whose moves of the atoms were copied from a wider supercell. That one was relaxed in r²SCAN in the first supercell and, if it was sound there, in the larger one, which decides. That lowered r²SCAN's own state by 0.84 eV at −4. No such find was supplied at other charges, whose changes in the larger supercell stay as they were.", "Only the nearest neighbours are listed, so longer bonds may be left out.", "Every value leaves out spin–orbit coupling, which in r²SCAN hardly changes the host's gap. It is strong in the 5d shell of Ta, so any level or spin that involves that shell is less sure.", "The host was relaxed with its symmetry kept. On a coarser k-mesh that both codes took, VASP's gap with the supercell's PAW files differs from our DFT code's in HSE06 by −0.025 eV (−0.3%), and in DD-RSH-CAM by −0.117 eV (−1.2%). The conduction-band bottom is set by our DFT code's gap, so depths below it from VASP's cells would change by as much against VASP's own.", "DD-RSH-CAM's share of exact exchange comes from the electronic permittivity in r²SCAN, and wasn't made self-consistent. Fitted to the screening in the random-phase approximation on r²SCAN's bands, its inverse range is 1.56 Å⁻¹.", "The search can still miss a lower structure. In 91 settled defects of a random sample, twelve further random starting structures at each charge that they held lowered the least energy at some Fermi level by over 0.1 eV in 11, in r²SCAN's first supercell. The median of those falls was 0.4 eV (17% of the gap), and the largest 1.9 eV. Counting unstable charges too, 27 of 424 states fell by over 0.1 eV. This record's values include no such further random structures.", "To scale any error here, 0.1 eV is 1.2% of this crystal's gap in HSE06. The tests and other runs of ours that the methods' notes cite mostly used earlier builds of the programs."], "on r²SCAN": ["Aligned by the mean electrostatic potential, HSE06's valence-band top lies 0.88 eV below r²SCAN's, and its conduction-band bottom 0.07 eV above r²SCAN's, whose gap is 7.15 eV with the supercell's settings. Unless it is said below, a deep level stays put while those edges move, so its depth changes by that edge's shift.", "With r²SCAN, VASP also relaxed the states that are stable or nearly so in a larger supercell, of 190 atoms whose images lie 12.7 Å apart, and corrected them likewise. That changed their energies by −0.02 eV at +2, 0.00 eV at +1, −0.06 eV at 0, −0.14 eV at −1, −0.02 eV at −2 and −0.49 eV at −4. The results include those changes, while the structures and the relaxation that follows a capture are the first cell's. Any other charge takes the change of the nearest one that was repeated. Counting from the valence-band top, the first cell alone gave (+2/+1) at 4.51 eV; (+1/0) at 5.66 eV; (0/−1) at 6.93 eV; (−1/−2) at 7.74 eV. A still larger cell might move (−1/−2) and (−2/−4) by up to as much again, either way.", "The level (−2/−4) takes more than one electron at once (negative U), and there the charge −3 lies 0.44 eV higher.", "At a charge of +2, it has 6 O at 1.90 to 2.04 Å, where Al had 6 O at 1.86 to 1.97 Å. At a charge of +1, with one unpaired electron and 86% of the atoms' spin on one Ta, it has 6 O at 1.91 to 2.09 Å, where Al had 6 O at 1.86 to 1.97 Å. At a charge of 0, with two unpaired electrons and 90% of the atoms' spin on one Ta, it has 6 O at 2.03 to 2.15 Å, where Al had 6 O at 1.86 to 1.97 Å. At a charge of −1, with three unpaired electrons and 89% of the atoms' spin on one Ta, it has 6 O at 2.11 to 2.18 Å, where Al had 6 O at 1.86 to 1.97 Å. At a charge of −2, with two unpaired electrons and 88% of the atoms' spin on one Ta, it has 6 O at 2.10 to 2.22 Å and 1 Al at 2.56 Å, where Al had 6 O at 1.86 to 1.97 Å, and one Al atom has moved 1.1 Å towards the defect's site.", "At a charge of +1 the defect can capture a hole from the valence-band top, which frees 4.52 eV. The atoms then move, by 1.1 amu^½ Å in mass-weighted distance, and give 1.10 eV to phonons, so the emission peaks at 3.42 eV. Of that relaxation, 0.46 eV is the correction for the cell's size, mostly for the ions' polarisation beyond it. The motion and its forces are only those within the cell. By the forces that set off that motion, the phonons' mean energy is 92 meV, and so the Huang–Rhys factor is 12. That makes the band 0.75 eV wide at half its height in the cold, and 0.77 eV at 300 K. The two states' parabolas cross 2.7 eV up, which is the classical barrier to capture without light. Any error in HSE06's gap passes into these energies. Stiff modes rule the phonons' mean energy, so the Huang–Rhys factor is a lower bound. This isn't the light of a transition within Ta's own d or f shells, which wasn't calculated. The hole is taken from its band's edge, though by this method it first traps itself in this crystal, by 0.80 eV, which would lower the zero-phonon line by as much. In our tests of an earlier version of this method in GaN, emission peaks were 0.15 to 0.9 eV too low, or 4 to 26% of its gap.", "Where Ta has a partly filled d or f shell, its levels are less sure, since r²SCAN misplaces such a shell. That near the conduction-band bottom, and at so high a charge, (−1/−2) and (−2/−4) may not lie in the gap at all, given the error of the correction for the cell's size.", "O₂ is taken as no richer than at 1000 K and 1 bar, and all else is at 0 K. With the Fermi level less than 3.12 eV above the valence-band top its energy is below zero, so it would form until it had pushed the Fermi level back.", "The size correction reaches 2.8 eV in the first supercell, so the energy at a charge of −4 is less sure. The level (−2/−4) lies inside r²SCAN's own conduction band, and would leave the gap if it moved with that edge to HSE06's. Its structure at a charge of −4 isn't described here, and may differ by bonds that are broken or made. HSE06 often makes so wide a gap too narrow, by a few tenths of an eV or, in the widest, by over 2 eV, so levels may lie further from one edge or both than is given, and one just inside the true gap may be missed. The edges' error also passes into the formation energies of charged states, and of those with a shallow or localised carrier.", "The chemical potentials rest on energies at 0 K in r²SCAN, by our DFT code, of the elements, the host and any competing phases, each relaxed within its symmetry and searched for lower magnetic states in small cells. Those phases were picked from lists of known and predicted crystals by earlier calculations and learned potentials' estimates, so one may have been missed. Unmeasured cells that seem to be only the host with a little of the guest weren't counted.", "The potentials depend on a compound of which our lists have no measured structure. If it isn't really so stable, the defect would usually cost less."], "on HSE06": ["Our DFT code then relaxed the perfect cell and eight of the defect's structures in HSE06, on the same lattice. The perfect cell's atoms hardly moved. The valence-band top and the gap of 8.12 eV are HSE06's by our DFT code for the crystal's own cell, whose atoms were relaxed likewise, but on a k-mesh and with its symmetry kept. That widened the gap by 0.01 eV.", "At each structure's end our DFT code searched for a lower electronic state, with the net spin free. The atoms were held in that search, so it can miss a state that is lower only once they have moved. For the states that count it found none more than 0.03 eV lower.", "Last, this hybrid relaxed the defect straight from each supplied structure. At −4 that gave the state that counts, whose gain on relaxing is from there.", "With r²SCAN, VASP also relaxed the states that are stable or nearly so in a larger supercell, of 190 atoms whose images lie 12.7 Å apart, and corrected them likewise. That changed their energies by −0.02 eV at +2, 0.00 eV at +1, −0.06 eV at 0, −0.14 eV at −1, −0.02 eV at −2 and −0.49 eV at −4. HSE06 wasn't run in that cell, and its energies at those charges are given the same changes. A still larger cell might move a level by up to as much again, either way. Any other charge takes the change of the nearest one that was repeated.", "As the Fermi level rises through the gap, the defect's charge goes from +2 to +1, then 0, then −1, then −2, then −4. (+2/+1) lies 4.42 eV above the valence-band top and 3.70 eV below the conduction-band bottom. (+1/0) lies 5.50 eV above the valence-band top and 2.62 eV below the conduction-band bottom. (0/−1) lies 6.75 eV above the valence-band top and 1.37 eV below the conduction-band bottom. (−1/−2) lies 7.72 eV above the valence-band top and 0.40 eV below the conduction-band bottom. (−2/−4) lies 7.90 eV above the valence-band top and 0.22 eV below the conduction-band bottom. It takes more than one electron at once (negative U), and there the charge −3 lies 0.45 eV higher.", "Counting from the valence-band top, the study from r²SCAN's energies, in HSE06's gap of 8.11 eV on r²SCAN's structure, has (+2/+1) at 4.52 eV; (+1/0) at 5.60 eV; (0/−1) at 6.85 eV; (−1/−2) at 7.86 eV; (−2/−4) at 8.06 eV.", "At a charge of +2, it has 6 O at 1.90 to 2.03 Å, where Al had 6 O at 1.86 to 1.97 Å. At a charge of +1, with one unpaired electron and 72% of the atoms' spin on one Ta, it has 6 O at 1.91 to 2.09 Å, where Al had 6 O at 1.86 to 1.97 Å. At a charge of 0, with two unpaired electrons and 71% of the atoms' spin on one Ta, it has 6 O at 2.01 to 2.13 Å, where Al had 6 O at 1.86 to 1.97 Å. At a charge of −1, with three unpaired electrons and 69% of the atoms' spin on one Ta, it has 6 O at 2.10 to 2.16 Å, where Al had 6 O at 1.86 to 1.97 Å. At a charge of −2, with two unpaired electrons and 69% of the atoms' spin on one Ta, it has 6 O at 2.09 to 2.19 Å and 1 Al at 2.54 Å, where Al had 6 O at 1.86 to 1.97 Å, and one Al atom has moved 1.1 Å towards the defect's site.", "The defect's own relaxation in HSE06 gained 0.01 eV at +2, 0.00 eV at +1, 0.02 eV at 0, 0.02 eV at −1, 0.01 eV at −2, 0.02 eV at −3 and 1.31 eV at −4.", "At a charge of +1 the defect can capture a hole from the valence-band top, which frees 4.42 eV. The atoms then move, by 1.1 amu^½ Å in mass-weighted distance, and give 1.16 eV to phonons, so the emission peaks at 3.26 eV. Of that relaxation, 0.48 eV is the correction for the cell's size, mostly for the ions' polarisation beyond it. The motion and its forces are only those within the cell. By the forces that set off that motion, the phonons' mean energy is 93 meV, and so the Huang–Rhys factor is 12. That makes the band 0.77 eV wide at half its height in the cold, and 0.79 eV at 300 K. The two states' parabolas cross 2.3 eV up, which is the classical barrier to capture without light. Any error in HSE06's gap passes into these energies. Stiff modes rule the phonons' mean energy, so the Huang–Rhys factor is a lower bound. This isn't the light of a transition within Ta's own d or f shells, which wasn't calculated. This hybrid's light, as it's calculated here, wasn't checked against measurement.", "Where Ta has a partly filled d or f shell, its levels are less sure, since its starting structures and spins come mostly from semilocal functionals, and a hybrid too can misplace such a shell. That near the conduction-band bottom, and at so high a charge, (−2/−4) may not lie in the gap at all, given the error of the correction for the cell's size.", "HSE06 often makes so wide a gap too narrow, by a few tenths of an eV or, in the widest, by over 2 eV, so levels may lie further from one edge or both than is given, and one just inside the true gap may be missed."], "on DD-RSH-CAM": ["Our DFT code then relaxed the perfect cell and eight of the defect's structures in DD-RSH-CAM, on the same lattice. The perfect cell's atoms hardly moved. The valence-band top and the gap of 9.99 eV are DD-RSH-CAM's by our DFT code for the crystal's own cell, whose atoms were relaxed likewise, but on a k-mesh and with its symmetry kept. That widened the gap by 0.01 eV. DD-RSH-CAM's share of exact exchange falls from 100% at short range to 32% at long range, which is the inverse of the crystal's electronic permittivity, and is half way between at 0.3 Å.", "At each structure's end our DFT code searched for a lower electronic state, with the net spin free. The atoms were held in that search, so it can miss a state that is lower only once they have moved. For the states that count it found none more than 0.03 eV lower.", "Last, this hybrid relaxed the defect straight from each supplied structure. At −4 that gave the state that counts, whose gain on relaxing is from there.", "With r²SCAN, VASP also relaxed the states that are stable or nearly so in a larger supercell, of 190 atoms whose images lie 12.7 Å apart, and corrected them likewise. That changed their energies by −0.02 eV at +2, 0.00 eV at +1, −0.06 eV at 0, −0.14 eV at −1, −0.02 eV at −2 and −0.49 eV at −4. DD-RSH-CAM wasn't run in that cell, and its energies at those charges are given the same changes. A still larger cell might move a level by up to as much again, either way. Any other charge takes the change of the nearest one that was repeated.", "As the Fermi level rises through the gap, the defect's charge goes from +2 to +1, then 0, then −1, then −2, then −4. (+2/+1) lies 5.57 eV above the valence-band top and 4.42 eV below the conduction-band bottom. (+1/0) lies 6.69 eV above the valence-band top and 3.30 eV below the conduction-band bottom. (0/−1) lies 8.01 eV above the valence-band top and 1.98 eV below the conduction-band bottom. (−1/−2) lies 9.15 eV above the valence-band top and 0.84 eV below the conduction-band bottom. (−2/−4) lies 9.37 eV above the valence-band top and 0.62 eV below the conduction-band bottom. It takes more than one electron at once (negative U), and there the charge −3 lies 0.40 eV higher.", "Counting from the valence-band top, the study from r²SCAN's energies, in HSE06's gap of 8.1 eV, has (+2/+1) at 4.52 eV; (+1/0) at 5.60 eV; (0/−1) at 6.85 eV; (−1/−2) at 7.86 eV; (−2/−4) at 8.06 eV. That puts (+2/+1) 3.59 eV, (+1/0) 2.51 eV, (0/−1) 1.26 eV, (−1/−2) 0.25 eV and (−2/−4) 0.05 eV below HSE06's conduction-band bottom.", "At a charge of +2, it has 6 O at 1.90 to 2.02 Å, where Al had 6 O at 1.86 to 1.97 Å. At a charge of +1, with one unpaired electron and 74% of the atoms' spin on one Ta, it has 6 O at 1.90 to 2.08 Å, where Al had 6 O at 1.86 to 1.97 Å. At a charge of 0, with two unpaired electrons and 73% of the atoms' spin on one Ta, it has 6 O at 2.03 to 2.13 Å, where Al had 6 O at 1.86 to 1.97 Å. At a charge of −1, with three unpaired electrons and 70% of the atoms' spin on one Ta, it has 6 O at 2.11 to 2.16 Å, where Al had 6 O at 1.86 to 1.97 Å. At a charge of −2, with two unpaired electrons and 71% of the atoms' spin on one Ta, it has 6 O at 2.11 to 2.20 Å and 1 Al at 2.52 Å, where Al had 6 O at 1.86 to 1.97 Å, and one Al atom has moved 1.2 Å towards the defect's site.", "The defect's own relaxation in DD-RSH-CAM gained 0.03 eV at +2, 0.01 eV at +1, 0.02 eV at 0, 0.02 eV at −1, 0.03 eV at −2, 0.05 eV at −3 and 1.34 eV at −4.", "At a charge of +1 the defect can capture a hole from the valence-band top, which frees 5.57 eV. The atoms then move, by 1.2 amu^½ Å in mass-weighted distance, and give 1.22 eV to phonons, so the emission peaks at 4.35 eV. Of that relaxation, 0.50 eV is the correction for the cell's size, mostly for the ions' polarisation beyond it. The motion and its forces are only those within the cell. By the forces that set off that motion, the phonons' mean energy is 94 meV, and so the Huang–Rhys factor is 13. That makes the band 0.80 eV wide at half its height in the cold, and 0.82 eV at 300 K. The two states' parabolas cross 3.9 eV up, which is the classical barrier to capture without light. Any error in DD-RSH-CAM's gap passes into these energies. Stiff modes rule the phonons' mean energy, so the Huang–Rhys factor is a lower bound. This isn't the light of a transition within Ta's own d or f shells, which wasn't calculated. This hybrid's light, as it's calculated here, wasn't checked against measurement.", "Where Ta has a partly filled d or f shell, its levels are less sure, since its starting structures and spins come mostly from semilocal functionals, and a hybrid too can misplace such a shell.", "In our tests on oxides of Zn, Cd or main-group metals, DD-RSH-CAM's gap was usually wider than the measured one, in nine of them by 0.7 eV on average. So this gap may be too wide, and levels may lie nearer one edge or both than is given."]}, "run_times": ["HSE06 single point, with a search for lower states, in our DFT code (80 atoms): 145 s on 8 vCPUs (AMD EPYC).", "HSE06 relaxation, with a search for lower states, in our DFT code, 2 runs (80 atoms): 60 to 348 s each on 8 vCPUs (AMD EPYC).", "HSE06 band edges of the host in our DFT code (10 atoms): 10 s on 16 vCPUs (AMD EPYC).", "HSE06 relaxation of the host's own cell in our DFT code (10 atoms): 27 s on 8 vCPUs (Intel Xeon).", "HSE06 band edges of the host in our DFT code (10 atoms): 23 s on 8 vCPUs (AMD EPYC).", "HSE06 relaxation, with a search for lower states, in our DFT code, 7 runs (80 atoms): 15 to 37 s each on one H200.", "DD-RSH-CAM single point, with a search for lower states, in our DFT code (80 atoms): 190 s on 8 vCPUs (AMD EPYC).", "DD-RSH-CAM relaxation, with a search for lower states, in our DFT code, 2 runs (80 atoms): 142 to 587 s each on 8 vCPUs (AMD EPYC).", "DD-RSH-CAM band edges of the host in our DFT code (10 atoms): 16 s on 16 vCPUs (AMD EPYC).", "DD-RSH-CAM relaxation of the host's own cell in our DFT code (10 atoms): 128 s on 8 vCPUs (Intel Xeon).", "DD-RSH-CAM band edges of the host in our DFT code (10 atoms): 110 s on 8 vCPUs (Intel Xeon).", "DD-RSH-CAM relaxation, with a search for lower states, in our DFT code, 7 runs (80 atoms): 24 to 70 s each on one H200.", "HSE06 single point, with a search for lower states, in our DFT code (80 atoms): 9 s on one H200.", "DD-RSH-CAM single point, with a search for lower states, in our DFT code (80 atoms): 18 s on one H200.", "HSE06 single point of a reference in our DFT code, 2 runs (1 atoms): 11 to 27 s each on 8 vCPUs (AMD EPYC).", "r²SCAN single point, with a search for lower states, in our DFT code, 7 runs (80 atoms): 42 to 223 s each on 8 vCPUs (AMD EPYC, Intel Xeon).", "r²SCAN single point of a reference in our DFT code, 2 runs (1 atoms): 3 to 4 s each on 8 vCPUs (AMD EPYC).", "G₀W₀ of the host in our DFT code (10 atoms): 29 s on 16 vCPUs (Intel Xeon).", "G₀W₀ of a doped supercell in our DFT code (80 atoms): 38 s on 16 vCPUs (AMD EPYC)."]}